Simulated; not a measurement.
{"formula": "FePd8Ag2", "space_group": "C2/m", "property": "Bader charges", "method": {"name": "r²SCAN, with Bader's analysis of the density", "program": "our DFT code", "known_error": "In our tests on over 100 crystals, our DFT code's and VASP's mean charges of an element differed by 0.01 e in the median, and by about 0.3 e at most, in perchlorates, where our DFT code's match a calculation with all the electrons."}, "notes": ["A Bader charge is not an oxidation state: in a salt it's usually smaller, and in an alloy it also counts how the atoms share the space.", "Our own script averages the atoms' charges, and gives any maximum of the density on a bond between two like atoms of a non-metal or metalloid to those atoms.", "Electrons between the atoms, as in an electride, count as an atom's unless the density has a maximum there.", "The remaining notes are on the crystal's structure and ground state.", "r²SCAN puts the magnetic metals Cr, Fe and Co too low in energy beside many of their compounds, so one that has been made can seem unstable, most of all where that element is among its competing phases.", "r²SCAN can give a metal moments that are too large, or that the real one lacks, and can choose the wrong order."], "values": {"mean_charges_e": {"Fe": 0.89, "Pd": -0.14, "Ag": 0.12}, "mean_basin_volumes_Å3": {"Fe": 10.7, "Pd": 15.7, "Ag": 15.2}}, "structure": {"cell": {"a": 14.151, "b": 3.927, "c": 6.216, "beta": 105.46}, "sites": [["Fe", "2a", 0, 0, 0], ["Pd", "4i", 0.087, 0, 0.4411], ["Pd", "4i", 0.1776, 0, 0.9085], ["Pd", "4i", 0.369, 0, 0.8298], ["Pd", "4i", 0.4562, 0, 0.2707], ["Ag", "4i", 0.2738, 0, 0.3631]], "relaxed_in": "r²SCAN", "starting_structure": "a calculated one from the Alexandria database"}, "ground_state": {"method": "r²SCAN", "program": "our DFT code", "energy_above_hull_meV_per_atom": 17, "magnetic_order": "ferromagnetic"}, "run_times": {"this_property": ["Our DFT code, r²SCAN single point with Bader charges (11 atoms, 600 k-points, spin-polarised): 72 s on 16 vCPUs (AMD EPYC)."]}}